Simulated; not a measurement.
{"formula": "SnGeTe2", "space_group": "Pm", "property": "electronic permittivity and Born charges", "method": {"name": "HSE06 perturbation theory, with the ions held, on the structure from r²SCAN+rVV10", "program": "dft", "known_error": "In our tests of HSE06 on 19 crystals without moments, the electronic permittivity was typically 2% from the measured one, and at worst 35% too low."}, "notes": ["The structure's stability wasn't tested in HSE06.", "The remaining notes are on the crystal's structure and ground state.", "With spin–orbit coupling a gap in r²SCAN+rVV10 is usually too narrow, so it needn't be nearer the real one than the gap without."], "caution": "Some of these results are doubtful; see the notes after them.", "values": {"electronic_permittivity": null, "refractive_index": null, "principal_refractive_indices": null, "birefringence": null, "reflectance_below_the_gap": null, "electronic_polarisability_Å3_per_formula_unit": null, "electronic_permittivity_tensor": null, "born_charges_e": null}, "structure": {"cell": {"a": 4.478, "b": 4.32, "c": 6.234, "beta": 92.43}, "sites": [["Sn", "1a", 0, 0, 0], ["Ge", "1b", 0.4589, 0.5, 0.5198], ["Te", "1a", 0.0429, 0, 0.4858], ["Te", "1b", 0.5253, 0.5, 0.9706]], "relaxed_in": "r²SCAN+rVV10", "starting_structure": "an ordered model of a disordered alloy, made by putting other elements into a structure from the Materials Project or the Crystallography Open Database and relaxing it with the learned potential PET-OMat"}, "ground_state": {"method": "r²SCAN+rVV10", "program": "dft", "energy_above_hull_meV_per_atom": 34, "magnetic_order": "none"}, "notes_on_the_results": {"notes": ["The numbers that follow are only as calculated, and are too unsure to count as results. The response to a field didn't converge with the k-points of our usual mesh, nor with those of a finer one. In HSE06 the least direct gap is under 0.3 eV, which is too small for us to rely on the response to a field.", "Electronic permittivity ε∞, with the ions held: 31.25 along b, and from 26.97 to 30.38 in the plane of a and c, with a mean of 29.53. Well below the gap and above the vibrations, the mean gives a refractive index of 5.434, and the birefringence is 0.397.", "Born charges in e, as means over directions: Sn +6.13 (principal values +5.52, +5.93 and +6.96), Ge +3.67 (principal values +2.09, +4.10 and +4.82), Te1 −4.55 (principal values −5.61, −5.12 and −2.92), Te2 −5.25 (principal values −6.32, −5.63 and −3.82).", "Where the gap without exact exchange is narrow or closed, as it is here, HSE06's electronic permittivity can be far off.", "Spin–orbit coupling closes the gap in r²SCAN+rVV10, so these values, which leave it out, may be far off.", "The remaining notes are on the crystal's structure and ground state.", "In r²SCAN+rVV10, a gap as narrow as this crystal's is often half the real one, or less."]}, "run_times": {"this_property": ["HSE06 single point (4 atoms, 75 k-points): 13 s on 16 vCPUs (AMD EPYC).", "HSE06 DFPT permittivity and Born charges with their ground state (4 atoms, 75 k-points): 57 min on 16 vCPUs (AMD EPYC).", "HSE06 DFPT permittivity and Born charges with their ground state (4 atoms, 256 k-points): 83 min on 32 vCPUs (AMD EPYC).", "Together these used 60 vCPU-hours."]}}